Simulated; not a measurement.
{"formula": "Sr2Pt2In3", "space_group": "C2/m", "property": "relaxed structure and formation energy", "method": {"name": "r²SCAN", "program": "our DFT code", "known_error": "On alloys and other crystals with few anions or none in our tests, it missed measured formation enthalpies by 0.05 eV per atom and volumes by 1.5% on average. Its competing phases and elements may have used any of our builds. Put on one zero, their energies agreed within 0.13 meV per atom in nine of ten, but about one magnetic run in fifty ended in another state."}, "notes": ["A learned potential took the relaxation's first steps, and DFT finished it. No distortion of lower symmetry was looked for, except any that an order of spins or orbitals brings, so the crystal may be unstable against one.", "The values with spin–orbit coupling rest on a further run, with no atom moved. All the others leave it out. In our tests on six compounds, our DFT code and VASP differed by 0.01 eV per atom on average in the coupling's effect on the formation energy.", "The hull is built from a list of measured and predicted phases of these elements, in the same method. Most of those were relaxed by a learned potential and then loosely by DFT, which in a few left the potential's cell as it was.", "In our tests the cohesive energies of 22 transition metals missed by 0.4 eV per atom on average, and a compound carries its elements' errors in proportion.", "The states at the Fermi level are averaged over about 0.1 eV.", "A label such as In1 counts that element's sites, in the structure's order.", "The formation energy is relative to fcc Sr (ferromagnetic in r²SCAN, unlike the real metal; the moments lower that metal by about 8 meV per Sr atom), fcc Pt and tetragonal In.", "Our list of phases has no other structure of this formula, so none was compared."], "values": {"formation_energy_eV_per_atom": -0.783, "energy_above_hull_meV_per_atom": 52, "cohesive_energy_eV_per_atom": 3.95, "band_gap_eV": 0.0, "states_at_fermi_level_per_eV_per_atom": 0.4, "unenhanced_sommerfeld_coefficient_mJ_per_K2_per_mol_of_atoms": 0.93, "density_g_per_cm3": 8.69, "volume_Å3_per_atom": 24.84, "magnetic_order": "none", "formation_energy_with_spin_orbit_eV_per_atom": -0.765, "band_gap_with_spin_orbit_eV": 0.0, "states_at_fermi_level_with_spin_orbit_per_eV_per_atom": 0.39, "dimensions_of_bonding": 3, "is_polar": false, "nearest_neighbours_Å": {"Pt–In": 2.76, "Sr–Pt": 3.15}, "neighbours": {"Sr": "4 Pt (1 at 3.15, 2 at 3.31 and 1 at 3.39 Å), 8 In at 3.43 to 3.61 Å and 3 Sr (2 at 3.90 and 1 at 4.07 Å)", "Pt": "5 In (2 at 2.76, 1 at 2.77 and 2 at 2.89 Å), 4 Sr (1 at 3.15, 2 at 3.31 and 1 at 3.39 Å) and 1 Pt at 3.25 Å", "In1": "4 Pt at 2.76 Å, 2 In at 3.09 Å and 6 Sr (2 at 3.56 and 4 at 3.61 Å) [icosahedron]", "In2": "3 Pt (1 at 2.77 and 2 at 2.89 Å), 4 In (1 at 3.09, 2 at 3.15 and 1 at 3.60 Å) and 5 Sr (2 at 3.43, 1 at 3.56 and 2 at 3.60 Å)"}, "lowest_mixture_of_other_formulas": [{"formula": "SrPtIn2", "space_group": "Cmcm", "share_of_atoms": 0.571, "formation_energy_eV_per_atom": -0.8, "structure_is_from": "the Materials Project"}, {"formula": "SrPtIn", "space_group": "Pnma", "share_of_atoms": 0.429, "formation_energy_eV_per_atom": -0.882, "structure_is_from": "the Materials Project"}], "energy_above_that_mixture_meV_per_atom": 52}, "structure": {"cell": {"a": 11.166, "b": 4.464, "c": 7.817, "beta": 116.81}, "sites": [["Sr", "4i", 0.3568, 0, 0.2219], ["Pt", "4i", 0.3665, 0, 0.7942], ["In", "2a", 0, 0, 0], ["In", "4i", 0.1391, 0, 0.4432]], "relaxed_in": "r²SCAN", "before_relaxation": {"source": "a calculated one from the Alexandria database", "space_group": "C2/m", "cell": {"a": 11.16, "b": 4.484, "c": 7.865, "beta": 115.9}, "sites": [["Sr", "4i", 0.356, 0, 0.2197], ["Pt", "4i", 0.3637, 0, 0.7916], ["In", "2a", 0, 0, 0], ["In", "4i", 0.1358, 0, 0.4429]]}}, "notes_on_the_results": {"notes": ["No lower state came from starting with parallel or opposed spins."]}, "run_times": {"relaxation_and_ground_state": ["The learned potential PET-MAD, first guess at the structure, which DFT may not use (7 atoms): 18 s on 4 vCPUs (AMD EPYC).", "Our DFT code, r²SCAN single point, 8 runs (7 atoms): from 10 s (192 k-points, light settings) to 26 s (192 k-points, spin-polarised, light settings) on 4 vCPUs (AMD EPYC), summing to 2.2 min.", "Our DFT code, r²SCAN single point, 5 runs: from 9 s to 14 s (both of those: 14 atoms, 120 k-points, spin-polarised, light settings) on 16 vCPUs (AMD EPYC), summing to 55 s.", "Our DFT code, r²SCAN relaxation, 2 runs (7 atoms, 5 steps): 11 s (240 k-points) and 17 s (525 k-points) on 16 vCPUs (AMD EPYC).", "Our DFT code, r²SCAN single point with band energies (7 atoms, 288 k-points, bands at 378 k-points): 12 s on 16 vCPUs (AMD EPYC).", "Our DFT code, r²SCAN single point with density of states (7 atoms, 108 k-points, 864-point k-mesh for the density of states): 11 s on 16 vCPUs (AMD EPYC).", "Our DFT code, r²SCAN+SOC single point with density of states (7 atoms, 108 k-points, 864-point k-mesh for the density of states): 26 s on 16 vCPUs (AMD EPYC).", "Together these used 45 vCPU-minutes."]}}